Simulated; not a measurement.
{"formula": "BaLaCrTiO6", "space_group": "F-43m", "property": "orbital make-up of the electronic states", "method": {"name": "r²SCAN+U (U = 1 eV on Cr and 1.4 eV on Ti), with Löwdin's projections of the states", "program": "our DFT code", "known_error": "In our tests on eleven compounds of Cr to Ni, VASP's U, which acts on other orbitals than our DFT code's, gave the d states 1 to 9 points more of the valence edge, in one made the lowest empty state another band's, and moved the d states' centre up by up to 0.4 eV and the anion's p down by up to 0.6 in the five where those were compared, while another choice of orbitals often changes a share by 10 to 60% of itself."}, "notes": ["Our DFT code projects the states on free atoms' orbitals, made orthogonal by Löwdin's method, and our own script averages over energy, so counts and shares are approximate.", "A shell's centre is the mean energy of the middle 80% of its filled states, over all its element's atoms, and its marks are the means around their 10% and 90% points. Its count includes its share of the bonds, so a formally empty shell has one too.", "What a shell has below the lowest energy that is counted, as in the 2s bands of N, O and F, is left out, so its count can be short.", "Energies are from the valence-band top, and states are counted down to −12 eV, or −17 for Ba 5p. A shell may have gaps between its marks, so its centre is a mean and needn't be a level. Weight in a distant band can pull a mark far out, and the centre too.", "The U lowers the filled states of the shell that it acts on and raises the empty ones, so these figures depend on its size.", "The shares of the highest filled and the lowest empty state are means over any states that are degenerate with them. Those within 0.3 eV can differ, since a flatter band nearby can outweigh that state.", "The rest of the states lies in shells that aren't named, such as most elements' outer s, or in no orbital, as between the atoms. Most metals' empty p shells aren't projected on, so their neighbours' counts and shares take in part of that weight.", "The empty d shell of Ba is projected on for the shares, and not for the counts.", "The d shells of Ba and La are wide enough to take in part of the neighbours' states, so their weight in the filled states can be too high.", "The f shell of La is empty in the free atom, so its count is mixed in from other states, and its weight in the filled states depends much on the projection.", "r²SCAN puts the empty f levels of La too low, so their share of the lowest empty states can be too high.", "These states are calculated without spin–orbit coupling, which would split Ba 5p.", "The remaining notes are on the crystal's structure and ground state.", "In our tests on oxides, the gap in r²SCAN with a U missed measured ones by 0.5 eV on average, and was about as often too wide as too narrow.", "r²SCAN+U can choose the wrong magnetic order, or give one to a crystal that really has none."], "values": {"filled_shells": {"Ba 5p": {"electrons_per_atom": 5.9, "centre_eV": -10.76, "lower_mark_eV": -11.1, "upper_mark_eV": -8.0}, "La 5d": {"electrons_per_atom": 1.1, "centre_eV": -3.6, "lower_mark_eV": -5.3, "upper_mark_eV": -1.7}, "La 4f": {"electrons_per_atom": 0.2, "centre_eV": -2.57, "lower_mark_eV": -4.5, "upper_mark_eV": -1.0}, "Cr 3d": {"electrons_per_atom": 4.1, "centre_eV": -2.45, "lower_mark_eV": -4.8, "upper_mark_eV": -0.3}, "Ti 3d": {"electrons_per_atom": 2.0, "centre_eV": -4.1, "lower_mark_eV": -5.2, "upper_mark_eV": -2.2}, "O 2p": {"electrons_per_atom": 5.0, "centre_eV": -3.12, "lower_mark_eV": -5.0, "upper_mark_eV": -1.4}}, "shares_within_0.3_eV_of_the_valence_band_top_percent": {"Cr 3d": 54, "O 2p": 39, "La 5d": 1, "Ba 5d": 1, "Ti 3d": 1, "La 4f": 1, "the rest": 2}, "shares_within_0.3_eV_of_the_conduction_band_bottom_percent": {"Ti 3d": 60, "Cr 3d": 20, "La 4f": 9, "O 2p": 5, "La 5d": 4, "Ba 5d": 1, "the rest": 1}, "shares_of_the_highest_filled_state_percent": {"Cr 3d": 54, "O 2p": 40, "La 5d": 1, "Ba 5d": 1, "La 4f": 1, "the rest": 2}, "shares_of_the_lowest_empty_state_percent": {"Ti 3d": 60, "Cr 3d": 24, "La 4f": 7, "La 5d": 5, "O 2p": 2, "Ba 5d": 1, "the rest": 1}}, "structure": {"cell": {"a": 7.877}, "sites": [["Ba", "4a", 0, 0, 0], ["La", "4b", 0.5, 0.5, 0.5], ["Cr", "4c", 0.25, 0.25, 0.25], ["Ti", "4d", 0.75, 0.75, 0.75], ["O", "24g", 0.5016, 0.25, 0.25]], "relaxed_in": "r²SCAN+U (U = 1 eV on Cr and 1.4 eV on Ti)", "starting_structure": "a calculated one from the Materials Project"}, "ground_state": {"method": "r²SCAN+U", "program": "our DFT code", "energy_above_hull_meV_per_atom": 37, "magnetic_order": "antiferromagnetic"}, "notes_on_the_results": {"notes": ["The highest energy at which Ba 5p holds most of the states is −10.31 eV, and the next band begins 4.40 eV above that."]}, "run_times": {"this_property": ["Our DFT code, r²SCAN+U single point with density of states, 2 runs (20 atoms, 100 k-points, 700-point k-mesh for the density of states, spin-polarised): 74 s to 1.7 min each on 16 vCPUs (AMD EPYC).", "Of these, the runs added for the analysis of the shells (methods run: r²SCAN+U) used 27 vCPU-minutes.", "Of these, the runs added for the analysis of the band edges (methods run: r²SCAN+U) used 20 vCPU-minutes.", "A calculation may also rest on runs that weren't added for it."]}}